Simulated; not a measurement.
{"formula": "YCo4Ga8", "space_group": "I4/mmm", "property": "altermagnetism and spin splitting", "method": {"name": "r²SCAN", "program": "dft", "known_error": "Its classing of a given order agreed with a second analysis for all 137 antiferromagnets in our tests, so it is as sure as the calculated order and structure."}, "notes": ["The remaining notes are on the crystal's structure and ground state.", "r²SCAN puts the magnetic metals Cr, Fe and Co too low in energy beside many of their compounds, so one that has been made can seem unstable, most of all where that element is among its competing phases.", "r²SCAN can give a metal moments that are too large, or that the real one lacks, and can choose the wrong order."], "caution": "Some of these results are doubtful; see the notes after them.", "values": {"is_altermagnet": false, "largest_spin_moment_within_a_sphere_μB": 1.09, "best_other_order_less_best_altermagnet_meV_per_magnetic_atom": -0.6}, "structure": {"cell": {"a": 8.541, "c": 5.06}, "sites": [["Y", "2a", 0, 0, 0], ["Co", "8f", 0.25, 0.25, 0.25], ["Ga", "8i", 0.343, 0, 0], ["Ga", "8j", 0.2784, 0.5, 0]], "relaxed_in": "r²SCAN", "starting_structure": "a calculated one from the Alexandria database"}, "ground_state": {"method": "r²SCAN", "program": "dft", "energy_above_hull_meV_per_atom": 43, "magnetic_order": "antiferromagnetic", "kind_of_order_is_decided_in_this_method": false}, "notes_on_the_results": {"notes": ["In the calculated order, spins are parallel out to 2.53 Å, and opposed in half of the Co–Co pairs at 4.27 Å and in half at 4.96 Å. The real crystal's pattern can be another.", "It isn't an altermagnet, since a translation takes one spin's atoms to the other's, which makes the two spins' bands the same at every k-point. Of the orders that were searched, the best altermagnet lies within 4 meV per Co of it, which is too close to rank. That compares the best order of each sort on the structure and k-points of the search's rougher runs, and so leaves out what each gains by relaxing.", "The remaining notes are on the crystal's structure and ground state.", "The magnetic order is undecided, since the lowest states are too close to rank with confidence.", "In its magnetic order, a distortion strains the crystal by up to 0.4% and shifts atoms by up to 0.02 Å, which is averaged out in the structure that is given."]}}